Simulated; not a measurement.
{"formula": "RbF", "space_group": "Fm-3m", "property": "the optical frequencies, with the atoms that move in each", "method": {"name": "lattice dynamics at Γ, starting from the crystal as relaxed in BLYP", "program": "our DFT code", "run_in": "BLYP", "as_run": ["Our DFT code calculated the vibrations at Γ by perturbation theory in BLYP, for the relaxed crystal."], "in_general": "The harmonic frequencies at the zone centre of the primitive cell are calculated in the ground state's own method and magnetic order, for a metal or an insulator. They leave out the longitudinal shift, anharmonicity and the rest of the zone, so they can't show that a crystal is stable. Against 15 or more crystals' measurements, r²SCAN's and HSE06's highest frequency was typically 2 or 3% off, more if soft. Our DFT code gives the force constants, or VASP the forces on displaced atoms, from which our own scripts take them. The scripts impose the crystal's symmetry and the acoustic sum rule, and find the modes."}, "notes": ["Our DFT code calculated the vibrations at Γ by perturbation theory in BLYP, for the relaxed crystal."], "values": {"lowest_optical_vibration_at_Γ_in_cm⁻¹": 128, "highest_vibration_at_Γ_without_the_longitudinal_shift_in_cm⁻¹": 128}, "structure": {"cell": {"a": 5.805}, "sites": [["Rb", "4a", 0, 0, 0], ["F", "4b", 0.5, 0.5, 0.5]], "relaxed_in": "BLYP", "starting_structure": "a measured one from the Crystallography Open Database"}, "notes_on_the_results": {"notes": ["Optical vibrations at Γ in cm⁻¹: 128 (×3). Its kinetic energy is 82% F and 18% Rb. In a polar crystal these are the transverse frequencies.", "Each element's frequency in cm⁻¹, if one of its atoms moved in every primitive cell, all in step, with the other atoms held, as a root mean square over sites and directions: Rb 55 and F 116. The root mean square of all the frequencies at Γ, with the three acoustic ones as zero, is 91 cm⁻¹."]}, "run_times": {"this_calculation": ["Our DFT code, BLYP DFPT Γ-point phonons with their ground state (2 atoms, 6×6×6 k-mesh): 2 s on 4 vCPUs (Intel Xeon)."]}}